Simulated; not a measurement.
{"formula": "CsZnRhF6", "space_group": "Imma", "property": "spin–orbit splittings at the band edges", "method": {"name": "r²SCAN with spin–orbit coupling", "program": "dft", "known_error": "In our tests on 11 semiconductors with no atom heavier than tellurium, r²SCAN's split-off energies were typically 5% under the measured ones (in Carrier and Wei, arXiv:cond-mat/0403409), while its gaps are usually too narrow, and its spin splittings have had only one test against measurement (Sakano et al., arXiv:1205.3005)."}, "notes": ["The bands, and so the gap, were made self-consistent with spin–orbit coupling, with no atom moved.", "The crystal has an inversion, which with time reversal keeps every level twofold, so no band's spins are split.", "The remaining notes are on the crystal's structure and ground state.", "In our tests on compounds of Rh, Ir, Pd, Pt or Au with oxygen or a halogen, the gap in r²SCAN was typically 30 to 50% narrower than HSE06's, which may itself be too wide."], "structure": {"cell": {"a": 7.321, "b": 7.357, "c": 10.574}, "sites": [["Cs", "4e", 0, 0.25, 0.6383], ["Zn", "4a", 0, 0, 0], ["Rh", "4c", 0.25, 0.25, 0.25], ["F", "4e", 0, 0.25, 0.3244], ["F", "4e", 0, 0.25, 0.9349], ["F", "16j", 0.2013, 0.0526, 0.128]], "relaxed_in": "r²SCAN", "starting_structure": "a calculated one from the Alexandria database"}, "values": {"r²SCAN_gap_without_the_coupling_eV": 1.72, "r²SCAN_gap_with_the_coupling_eV": 1.65, "valence_top_at": "Γ", "conduction_bottom_at": "Γ", "valence_spin_splitting_meV": 0, "valence_spin_splitting_coefficient_α_eV_Å": 0, "conduction_spin_splitting_meV": 0, "conduction_spin_splitting_coefficient_α_eV_Å": 0}, "ground_state": {"method": "r²SCAN", "program": "dft", "energy_above_hull_meV_per_atom": 0, "magnetic_order": "none"}, "notes_on_the_results": {"notes": ["Without the coupling, the valence edge at Γ has three levels within 185 meV. With it, the second pair of levels there lies 160 meV lower than the first, and the third 247 meV lower. The closest fit to one threefold level has a split-off energy of 167 meV, with the reverse of the coupling's sign in p orbitals. That doesn't count as a value, since the fit misses one of the levels by 30 meV.", "Without the coupling, the conduction edge isn't a threefold level that lies clear of the other bands, so it gets no split-off energy."]}, "run_times": {"this_property": ["r²SCAN+SOC single point with band energies (18 atoms, 45 k-points, with a search for the band edges over many further k-points): 13 s on 16 vCPUs (Intel Xeon)."]}}